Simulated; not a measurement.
{"formula": "BaIrO2", "space_group": "Cmcm", "property": "band gap", "method": {"name": "HSE06, without phonons or spin–orbit coupling", "program": "dft", "known_error": "In our tests HSE06 left no gap in two magnets that are measured to have one of about 1 eV or more."}, "notes": ["The calculation keeps the crystal's symmetry, so it could miss a gap that needs orbitals or charges to order, or atoms to pair.", "Spin–orbit coupling, which is left out, can open a gap in a partly filled 4d or 5d shell.", "An atomic sphere holds only a third to three quarters of a 4d or 5d ion's spin.", "The remaining notes are on the crystal's structure and ground state.", "Without a U, r²SCAN can turn an insulating oxide or halide with moments into a metal.", "r²SCAN can give a metal moments that are too large, or that the real one lacks, and can choose the wrong order."], "caution": "The crystal's structure or ground state is in some doubt; see the notes after the results.", "values": {"band_gap_eV": 0.0, "sizes_of_the_largest_moments_within_atomic_spheres_μB": {"Ir": 0.25}}, "structure": {"cell": {"a": 5.687, "b": 9.411, "c": 5.165}, "sites": [["Ba", "4c", 0, 0.3473, 0.25], ["Ir", "4a", 0, 0, 0], ["O", "8g", 0.2291, 0.0921, 0.25]], "relaxed_in": "r²SCAN", "starting_structure": "a calculated one from the Alexandria database"}, "ground_state": {"method": "r²SCAN", "program": "dft", "energy_above_hull_meV_per_atom": 112, "band_gap_eV": 0.0, "band_gap_with_spin_orbit_eV": 0.0, "magnetic_order": "antiferromagnetic", "kind_of_order_is_decided_in_this_method": false}, "notes_on_the_results": {"notes": ["The remaining notes are on the crystal's structure and ground state.", "The magnetic order is undecided, since the lowest states are too close to rank with confidence.", "Spin–orbit coupling takes the ground state's density of states at the Fermi level from 0.23 to 0.35 per eV per atom.", "Spin–orbit coupling takes the ground state's largest spin moment from 0.23 to 0.15 μB."]}, "run_times": {"this_property": ["HSE06 single point with band energies (32 atoms, 36 k-points, bands at 9 k-points, spin-polarised): 32 min on 32 vCPUs (AMD EPYC).", "PBEsol+U single point (32 atoms, 4 k-points, spin-polarised): 12 s on 4 vCPUs (Intel Xeon 6975P-C).", "HSE06 single point (32 atoms, 36 k-points, spin-polarised): 14 min on 32 vCPUs (AMD EPYC).", "Together these used 24 vCPU-hours."]}}